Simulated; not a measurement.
{"formula": "RbCeZnS3", "space_group": "Cmcm", "property": "Bader charges", "method": {"name": "r²SCAN+rVV10, with Bader's analysis of the density", "program": "our DFT code", "known_error": "In our tests on over 100 crystals, our DFT code's and VASP's mean charges of an element differed by 0.01 e in the median, and by about 0.3 e at most, in perchlorates, where our DFT code's match a calculation with all the electrons."}, "notes": ["A Bader charge is not an oxidation state: in a salt it's usually smaller, and in an alloy it also counts how the atoms share the space.", "Our own script averages the atoms' charges, and gives any maximum of the density on a bond between two like atoms of a non-metal or metalloid to those atoms.", "The remaining notes are on the crystal's structure and ground state.", "r²SCAN leaves the 4f electron of trivalent Ce at the Fermi level, which can make an insulator a metal. A partly filled 4f shell has several states in r²SCAN, and a calculation can end in one that is up to 0.1 eV per atom above the lowest.", "r²SCAN+rVV10 can choose the wrong magnetic order, or give one to a crystal that really has none."], "caution": "The crystal's structure or ground state is in some doubt; see the notes after the results.", "structure": {"cell": {"a": 4.12, "b": 14.358, "c": 10.957}, "sites": [["Rb", "4c", 0, 0.259, 0.25], ["Ce", "4a", 0, 0, 0], ["Zn", "4c", 0, 0.5397, 0.25], ["S", "4c", 0, 0.9439, 0.25], ["S", "8f", 0, 0.3755, 0.572]], "relaxed_in": "r²SCAN+rVV10", "starting_structure": "a calculated one from the Open Quantum Materials Database"}, "values": {"mean_charges_e": {"Rb": 0.83, "Ce": 1.87, "Zn": 0.84, "S": -1.18}, "mean_basin_volumes_Å3": {"Rb": 28.1, "Ce": 20.0, "Zn": 13.4, "S": 33.5}}, "ground_state": {"method": "r²SCAN+rVV10", "program": "our DFT code", "energy_above_hull_meV_per_atom": 20, "magnetic_order": "antiferromagnetic", "kind_of_order_is_decided_in_this_method": false}, "notes_on_the_results": {"notes": ["The remaining notes are on the crystal's structure and ground state.", "The magnetic order is undecided, since the lowest states are too close to rank with confidence.", "The gap depends on the order: in r²SCAN+rVV10 and on the same k-points, another state, with a net moment of 1.0 μB per formula unit, has a gap that is 0.13 eV narrower.", "Beside the open 4f shell of trivalent Ce, the gap in r²SCAN+rVV10 usually opens at the 4f levels, and one of this size was typically a third of HSE06's in our tests."]}, "run_times": {"this_property": ["Our DFT code, r²SCAN+rVV10 single point with Bader charges (24 atoms, 72 k-points, spin-polarised): 1.9 min on 16 vCPUs (Intel Xeon)."]}}